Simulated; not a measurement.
{"formula": "RbK4CuO2Se", "space_group": "P4/mmm", "property": "band gap", "method": {"name": "HSE06, without phonons or spin–orbit coupling, but for the values that name the coupling", "program": "dft", "known_error": "In our tests on 80 compounds of Cu or Ag, HSE06 missed the measured gap by 0.35 eV on average, and was usually too narrow."}, "structure": {"cell": {"a": 5.227, "c": 9.019}, "sites": [["Rb", "1a", 0, 0, 0], ["K", "4i", 0, 0.5, 0.2581], ["Cu", "1b", 0, 0, 0.5], ["O", "2g", 0, 0, 0.3028], ["Se", "1c", 0.5, 0.5, 0]], "relaxed_in": "r²SCAN+rVV10", "starting_structure": "a calculated one from the Open Quantum Materials Database"}, "values": {"band_gap_eV": 2.61, "gap_type": "indirect", "valence_top_at": "Z", "conduction_bottom_at": "Γ", "least_direct_gap_eV": 2.65, "least_direct_gap_at": "Γ", "band_gap_with_spin_orbit_eV": 2.57}, "ground_state": {"method": "r²SCAN+rVV10", "program": "dft", "energy_above_hull_meV_per_atom": 0, "band_gap_eV": 1.39, "magnetic_order": "none"}, "notes_on_the_results": {"notes": ["The gap with spin–orbit coupling is HSE06's, less the 0.04 eV that the coupling takes from the gap in r²SCAN on this structure."]}, "run_times": {"this_property": ["HSE06 single point with band energies (9 atoms, 75 k-points, bands at 5 k-points): 18 s on 16 vCPUs (Intel Xeon).", "r²SCAN single point, 2 runs (9 atoms): 12 s (36 k-points) and 13 s (150 k-points) on 4 vCPUs (Intel Xeon).", "r²SCAN single point with band energies, 2 runs (9 atoms, 36 k-points): 9 s (bands at 18 k-points) and 14 s (bands at 44 k-points) on 4 vCPUs (Intel Xeon).", "r²SCAN+SOC single point with band energies (9 atoms, 36 k-points, with a search for the band edges over many further k-points): 21 s on 16 vCPUs (Intel Xeon).", "Together these used 14 vCPU-minutes.", "Of these, the runs added for a study of the band edges with spin–orbit coupling (methods run: r²SCAN, r²SCAN+SOC) used 8.8 vCPU-minutes.", "A calculation may also rest on runs that weren't added for it."]}}